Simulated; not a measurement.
{"formula": "BaSnS2", "space_group": "Pnma", "property": "Bader charges", "method": {"name": "r²SCAN+rVV10, with Bader's analysis of the density", "program": "our DFT code", "known_error": "In our tests on over 100 crystals, our DFT code's and VASP's mean charges of an element differed by 0.01 e in the median, and by about 0.3 e at most, in perchlorates, where our DFT code's match a calculation with all the electrons."}, "notes": ["Sites are numbered by element in the order of the structure's list, and are given only where an element's atoms differ by 0.05 e or more.", "A Bader charge is not an oxidation state: in a salt it's usually smaller, and in an alloy it also counts how the atoms share the space.", "Our own script averages the atoms' charges, and gives any maximum of the density on a bond between two like atoms of a non-metal or metalloid to those atoms.", "The values leave out spin–orbit coupling.", "The remaining notes are on the crystal's structure and ground state.", "The gap in r²SCAN+rVV10 is typically 20 to 30% too narrow, by our tests."], "structure": {"cell": {"a": 8.199, "b": 4.01, "c": 14.513}, "sites": [["Ba", "4c", 0.0901, 0.25, 0.1574], ["Sn", "4c", 0.3515, 0.25, 0.9146], ["S", "4c", 0.1782, 0.25, 0.7694], ["S", "4c", 0.3087, 0.25, 0.4929]], "relaxed_in": "r²SCAN+rVV10", "starting_structure": "a calculated one from the Open Quantum Materials Database"}, "values": {"mean_charges_e": {"Ba": 1.49, "Sn": 0.92, "S": -1.2}, "charges_of_unlike_sites_e": {"S1": -1.25, "S2": -1.15}, "mean_basin_volumes_Å3": {"Ba": 26.6, "Sn": 30.2, "S": 31.3}}, "ground_state": {"method": "r²SCAN+rVV10", "program": "our DFT code", "energy_above_hull_meV_per_atom": 59, "magnetic_order": "none"}, "notes_on_the_results": {"notes": ["The remaining notes are on the crystal's structure and ground state.", "The crystal lies 59 meV per atom above another structure of this formula, a measured one (COD 2106986) in space group P2_1/c."]}, "run_times": {"this_property": ["Our DFT code, r²SCAN+rVV10 single point with Bader charges (16 atoms, 84 k-points): 12 s on 16 vCPUs (AMD EPYC)."]}}